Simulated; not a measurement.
{"formula": "AlTi4N3", "space_group": "P6_3/mmc", "property": "the optical frequencies, with the atoms that move in each", "method": {"name": "lattice dynamics at Γ, starting from the crystal as relaxed in MS2", "program": "VASP 6.6.1", "run_in": "MS2", "as_run": ["VASP calculated the vibrations at Γ from displacements in MS2, for the relaxed crystal."], "in_general": "The harmonic frequencies at the zone centre of the primitive cell are calculated in the ground state's own method and magnetic order, for a metal or an insulator. They leave out the longitudinal shift, anharmonicity and the rest of the zone, so they can't show that a crystal is stable. Against 15 or more crystals' measurements, r²SCAN's and HSE06's highest frequency was typically 2 or 3% off, more if soft. Our DFT code gives the force constants, or VASP the forces on displaced atoms, from which our own scripts take them. The scripts impose the crystal's symmetry and the acoustic sum rule, and find the modes."}, "notes": ["VASP calculated the vibrations at Γ from displacements in MS2, for the relaxed crystal."], "structure": {"cell": {"a": 2.976, "c": 23.344}, "sites": [["Al", "2c", "1/3", "2/3", 0.25], ["Ti", "4e", 0, 0, 0.1545], ["Ti", "4f", "1/3", "2/3", 0.0539], ["N", "2a", 0, 0, 0], ["N", "4f", "1/3", "2/3", 0.6053]], "relaxed_in": "MS2", "starting_structure": "a measured one from the Crystallography Open Database"}, "values": {"lowest_optical_vibration_at_Γ_in_cm⁻¹": 71, "highest_vibration_at_Γ_without_the_longitudinal_shift_in_cm⁻¹": 614}, "notes_on_the_results": {"notes": ["Optical vibrations at Γ in cm⁻¹, each with the element that has the largest share of its kinetic energy: 71 (×2, 81% Ti), 100 (×2, 62% Ti), 105 (81% Ti), 145 (×2, 88% Ti), 156 (66% Ti), 164 (×2, 65% Al), 188 (×2, 63% Al), 215 (×2, 97% Ti), 221 (×2, 73% Ti), 228 (88% Ti), 238 (×2, 100% Ti), 238 (×2, 92% Ti), 282 (49% Al), 339 (61% Al), 349 (96% Ti), 381 (59% Ti), 405 (100% Ti), 413 (87% Ti), 511 (×2, 90% N), 511 (×2, 90% N), 573 (84% N), 573 (84% N), 581 (88% N), 582 (88% N), 591 (×2, 88% N), 593 (×2, 88% N), 602 (×2, 88% N), 604 (×2, 88% N), 605 (93% N), 614 (93% N).", "Each element's frequency in cm⁻¹, if one of its atoms moved in every primitive cell, all in step, with the other atoms held, as a root mean square over sites and directions: Al 229, Ti 276 and N 544. That leaves out the forces between an atom and its own copies, the nearest 3.0 Å away, so an atom that moved alone could be far faster. The root mean square of all the frequencies at Γ, with the three acoustic ones as zero, is 395 cm⁻¹."]}, "run_times": {"this_calculation": ["VASP, MS2 forces in one displaced cell for Γ phonons, 12 runs (16 atoms, 867 k-points): 8.9 to 67 min each on 16 vCPUs, summing to 6.1 h."]}}